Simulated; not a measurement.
{"series": "Guests put into the same voids of amorphous Ta₄N₅, in which only the guest changes", "guest": "Sn", "host": "amorphous Ta₄N₅", "what": "One extra Sn atom, put in turn into each cell's roomiest void and the roomiest that lies 4.5 Å or more from that, and the lowest way that was found out of the place in which it comes to rest. That can be the site of a host atom, which it has pushed away. These are single hops, often uphill or with neighbours moving too, and not a path across the film.", "method": "Plane-wave PAW DFT in our DFT code, in neutral cells at the host's own lattice, with a Gaussian smearing of 0.1 eV and no vibrational terms. r²SCAN relaxed the atoms to about 0.025 eV/Å, and ran climbing-image elastic bands to 0.06, at the one k-point (¼, ¼, ¼) and without the program's default test that a top has only one unstable direction. Its energies are single points with a search for lower electronic states, on a shifted 2×2×2 mesh, with a smooth cutoff centred on 510 eV, and are extrapolated to no smearing. PBEsol and RPBE have the same structures, scaled to the host's volume in that functional, with no relaxation or search of their own, so a very low barrier can come out negative. They start from r²SCAN's state, or for a foreign guest from V to Ni afresh, with a moment on it.", "search": "The learned potential PET-MAD-S 1.6 let the guest fall, up to six times, to any lower state that it found within 2 Å or behind a barrier under 0.3 eV. It then pulled it in up to 16 directions until it rested in a well 2 Å or more away, and relaxed up to six of those paths. r²SCAN ran up to four of the lowest. From r²SCAN's start, another learned potential then made bands to up to 32 points around the guest, and r²SCAN ran up to three of the lowest. Where r²SCAN met a lower start, both searches proposed again from there, for up to six rounds in all. r²SCAN's lowest band from the last start that moves the guest 1.8 Å or more is given, with any that ends in a well preferred. In 3 of the voids a like guest's result pointed to a much lower path or site, so its path, or its whole structure with this guest in its place, was tried too, with more rounds from any lower start. ", "definitions": "The solution energy is the cell's with the guest, less the host's and that of an atom of the guest's element. Where the host relaxed to a lower state once the guest was taken out, that state is the reference (host_settled_by_eV). The barrier is the path's top over its start, and the top over the element is the sum of those two. Any settling of the glass along the path counts in its top and end. Where the guest's resting place includes the chief moves of a still lower state, which the same cell reached once a guest was taken out in another run, that one is the reference (host_settled_in_another_run_by_eV). An element's reference is its crystal, relaxed in each functional: white (β) Sn. A rate is (kT/h) exp(−barrier/kT), with that prefactor assumed, for a guest that is already at the start. It ignores the hop back, and so is no rate of diffusion. Neighbours lie within 0.45 Å of the sum of the two covalent radii. Charges and volumes are Bader's, and are null where the program warned of unstable basins at or beside the guest, and for Be, whose charges proved erratic. Moments are Hirshfeld's, and in a host that is otherwise no magnet a small one on the cell alone may be an artefact. atoms_near lists those within 3.6 Å of the guest, by their x, y and z from it in Å. band is at the one k-point, and gives each image's distance of the guest from its start in Å, and its energy in eV. Of the other bands, an unfinished one was usually stopped as too high, so its top is no saddle, and one to no well ends under 0.05 eV below its top. band's_warnings are the program's own codes. estimated_change_at_a_relaxed_volume_eV comes from the pressures and the bulk modulus, and isn't included in any value.", "lab_check": "This missed its check. It rests on three loose measurements of Cu's activation energy, with a mark of 25% on average. The last probably includes the energy of solution, and our mean top over the element is 58% under it. We found no value that we could use for amorphous Ta–N, Ta–Si–N, Ti–Si–N, W–N or a carbide. In 32 scored cases in metallic glasses the same barrier was on average 53% off, and too low in all. So these single hops' barriers and rates shouldn't be taken for those of long-range diffusion. No solution energy was checked.", "known_errors": "Sites differ, so in nitrides and carbides a case's mean solution energy has a standard error of about 0.24 eV (34% of its typical size), and its mean barrier one of 0.23 eV (18%). In other hosts those are 0.16 eV (26%) and 0.18 eV (16%). A missed path leaves a barrier too high, and a missed site leaves a solution energy too high and usually its barrier too low. A settling of the glass that no run exposed counts as binding, and leaves a solution energy too low. The later rounds of the search lowered the first round's top by over 0.1 eV in 161 of 791 voids. In 5% of hops the motion across the top is chiefly the host's, so the barrier of the guest's own step may differ. In 15 cases, a search twice as hard from another seed moved 90 solution energies by a mean of 0.24 eV (31% of their mean size): 22 down and 14 up by over 0.1 eV, and at worst by 2.0. It moved 88 barriers by a mean of 0.29 eV (22% of their mean size): 22 down and 24 up by over 0.1 eV, and at worst by 2.5. It moved those 15 cases' mean barriers by a mean of 0.16 eV (12% of their mean size). Going from the one k-point to the mesh moved 1309 barriers of voids and vacancies by a mean of 0.05 eV (5% of their mean size), and a 3×3×3 mesh then moved 16 voids' barriers by a mean of 0.02 eV (1% of their mean size). VASP's r²SCAN, on the same structures, differed from 23 barriers by a mean of 0.005 eV (0.5% of their mean size). The test of a top's order left 13 voids' barriers unchanged, 12 of them in metallic glasses. Three more, in trial cells of nitrides, gave no comparison, as the repeat found a lower start. No larger cell was tried.", "the_host": {"cells": "3 periodic cells with no surface, chosen from four or five for a low energy and no strong Bragg peak, though so small a cell can be partly ordered or demixed. Learned potentials quenched them from the melt (NEP89, under 1 GPa, at about 600 K/ps), with springs to keep hot anions from pairing. The learned PET-MAD-S 1.6 annealed each briefly and kept whichever of 330 or more local disturbances, swaps of unlike atoms among them, lowered it, and r²SCAN relaxed it to about zero stress. Such a glass can still settle further, and a deposited film can be more porous, less pure or crystalline.", "atoms_in_a_cell": {"N": 65, "Ta": 52}, "in_r²SCAN_without_spin": {"density_g_cm3": 12.26, "one_cell's_rough_bulk_modulus_GPa": 240, "states_at_the_Fermi_level_per_eV_and_atom": 0.22, "mean_Bader_charges_e": {"N": -1.66, "Ta": 2.08}}}, "over_the_voids": {"solution_energy_eV": {"count": 6, "mean": {"r²SCAN": 1.64, "PBEsol": 1.21, "RPBE": 1.79}, "r²SCAN's_range": [0.75, 2.51], "r²SCAN's_standard_error": 0.28, "methods'_agreement_beyond_0.05_eV": {"on_each_member's_sign": {"agree": 6, "disagree": 0}, "on_each_pair's_order": {"agree": 13, "disagree": 2}}}, "barrier_eV": {"count": 6, "mean": {"r²SCAN": 2.25, "PBEsol": 2.0, "RPBE": 2.11}, "r²SCAN's_range": [1.75, 2.62], "r²SCAN's_standard_error": 0.15, "methods'_agreement_beyond_0.05_eV": {"on_each_member's_sign": {"agree": 6, "disagree": 0}, "on_each_pair's_order": {"agree": 10, "disagree": 3, "too_close_to_tell": 2}}}, "top_over_the_element_eV": {"count": 6, "mean": {"r²SCAN": 3.89, "PBEsol": 3.21, "RPBE": 3.9}, "r²SCAN's_range": [2.66, 4.73], "r²SCAN's_standard_error": 0.29, "methods'_agreement_beyond_0.05_eV": {"on_each_member's_sign": {"agree": 6, "disagree": 0}, "on_each_pair's_order": {"agree": 11, "disagree": 2, "too_close_to_tell": 2}}}}, "voids": [{"cell": 1, "solution_energy_eV": {"r²SCAN": 2.23, "PBEsol": 1.52, "RPBE": 2.28}, "barrier_eV": {"r²SCAN": 1.75, "PBEsol": 1.44, "RPBE": 1.94}, "top_over_the_element_eV": {"r²SCAN": 3.98, "PBEsol": 2.95, "RPBE": 4.21}, "end_over_start_eV": {"r²SCAN": 0.84, "PBEsol": 0.87, "RPBE": 1.22}, "log10_of_the_hop's_rate_per_s": {"100 °C": {"r²SCAN": -10.8, "PBEsol": -6.5, "RPBE": -13.2, "spread": 6.7}, "400 °C": {"r²SCAN": 0.0, "PBEsol": 2.4, "RPBE": -1.3, "spread": 3.7}}, "in_r²SCAN": {"start's_distance_from_the_void_Å": 0.4, "at_the_start": {"neighbours": {"N": {"count": 3, "shortest_Å": 2.2, "mean_Å": 2.34}, "Ta": {"count": 9, "shortest_Å": 2.83, "mean_Å": 3.07}}, "charge_e": 0.48, "volume_Å³": 17.9, "moment_μB": 0.0, "atoms_near": "N 0.54 2.11 -0.30; N 1.46 -0.19 1.84; N -1.51 -1.32 1.42; N -0.43 0.85 -2.46; N -0.80 -2.13 -1.45; Ta 2.53 -1.21 0.41; Ta -0.51 -0.28 2.86; Ta -2.79 0.40 0.85; Ta -2.11 -0.40 -2.11; Ta 0.59 -0.98 -2.80; Ta -0.38 2.81 1.22; Ta -1.35 2.41 -1.39; N 2.05 -2.02 -1.57; N -2.25 2.34 0.60; Ta 1.41 2.06 -2.22; Ta -2.19 -2.64 0.11; N 0.12 1.83 2.99; N -3.34 -0.97 -0.61"}, "host_atoms_displaced_over_1_Å_at_the_start": {"N": 3, "Ta": 1}, "rise_in_the_cell's_pressure_on_insertion_GPa": 1.72, "estimated_change_at_a_relaxed_volume_eV": {"solution_energy": -0.05, "barrier": 0.05}, "at_the_top": {"neighbours": {"N": {"count": 3, "shortest_Å": 2.05, "mean_Å": 2.21}, "Ta": {"count": 5, "shortest_Å": 2.67, "mean_Å": 2.94}}, "charge_e": 0.99, "volume_Å³": 18.0, "moment_μB": 0.0}, "moving_most_across_the_top": "the guest", "at_the_end": {"neighbours": {"N": {"count": 2, "shortest_Å": 2.02, "mean_Å": 2.05}, "Ta": {"count": 10, "shortest_Å": 2.62, "mean_Å": 3.18}}, "charge_e": 0.7, "volume_Å³": 17.8, "moment_μB": 0.0}, "jump_Å": 3.61, "neighbours_left_behind": 8, "other_atoms_that_moved_over_1_Å": ["Ta 2.3", "N 1.9", "N 1.4", "N 1.2", "N 1.2"], "band": [[0.0, 0.0], [0.1, 0.62], [0.2, 0.7], [0.2, 0.7], [0.3, 0.19], [0.3, 0.62], [0.2, 0.23], [0.4, 0.56], [1.6, 1.71], [2.7, 1.4], [3.6, 0.64]], "other_bands'_tops_eV": ["2.05", "2.73 (unfinished)", "2.81 (unfinished)", "2.87 (unfinished)", "3.93 (unfinished)"], "moved_with_spin": false, "rise_in_the_cell's_pressure_from_start_to_top_GPa": -1.48}}, {"cell": 1, "doubts": ["Some of these results are doubtful; see the notes after them."], "solution_energy_eV": {"r²SCAN": 1.74, "PBEsol": 1.58, "RPBE": 2.03}, "barrier_eV": {"PBEsol": 1.87, "RPBE": 2.06}, "top_over_the_element_eV": {"r²SCAN": 4.22, "PBEsol": 3.46, "RPBE": 4.09}, "end_over_start_eV": {"PBEsol": 1.47, "RPBE": 1.61}, "log10_of_the_hop's_rate_per_s": {"100 °C": {"r²SCAN": -20.6, "PBEsol": -12.4, "RPBE": -15.0, "spread": 8.2}, "400 °C": {"r²SCAN": -5.4, "PBEsol": -0.9, "RPBE": -2.3, "spread": 4.5}}, "in_r²SCAN": {"start's_distance_from_the_void_Å": 1.2, "at_the_start": {"neighbours": {"N": {"count": 4, "shortest_Å": 2.07, "mean_Å": 2.28}, "Ta": {"count": 6, "shortest_Å": 2.88, "mean_Å": 3.25}}, "charge_e": 1.28, "volume_Å³": 17.1, "moment_μB": 0.0}, "host_atoms_displaced_over_1_Å_at_the_start": {"N": 2, "Ta": 1}, "rise_in_the_cell's_pressure_on_insertion_GPa": 1.71, "estimated_change_at_a_relaxed_volume_eV": {"solution_energy": -0.05, "barrier": -0.09}, "at_the_top": {"neighbours": {"N": {"count": 3, "shortest_Å": 2.04, "mean_Å": 2.21}, "Ta": {"count": 5, "shortest_Å": 2.77, "mean_Å": 3.1}}, "charge_e": 1.13, "volume_Å³": 17.9, "moment_μB": 0.0, "atoms_near": "N 1.34 0.44 -1.48; N 0.54 2.10 0.64; N -1.79 1.18 -0.92; N -1.32 0.41 2.25; Ta -1.95 -1.49 1.29; Ta 0.88 2.44 -1.36; N -0.40 -0.93 -2.97; N 1.63 0.67 2.61; Ta -2.73 1.26 0.99; Ta -0.75 -2.55 -1.76; N 1.28 -2.70 -1.17; N -0.83 -3.09 0.43; N -2.59 -1.89 -0.84; Ta 0.19 -0.49 3.39; Ta 0.10 2.30 2.73; Ta 1.12 -3.32 0.71"}, "moving_most_across_the_top": "N, 6.9 Å from the guest", "at_the_end": {"neighbours": {"N": {"count": 3, "shortest_Å": 2.04, "mean_Å": 2.22}, "Ta": {"count": 6, "shortest_Å": 2.75, "mean_Å": 3.17}}, "charge_e": 1.11, "volume_Å³": 18.1, "moment_μB": 0.0}, "jump_Å": 2.48, "neighbours_left_behind": 8, "other_atoms_that_moved_over_1_Å": ["N 2.0", "N 1.3", "Ta 1.3", "N 1.1"], "band": [[0.0, 0.0], [0.1, 1.01], [0.1, 0.66], [0.6, 0.74], [1.0, 1.0], [1.4, 1.63], [1.8, 2.07], [2.4, 2.2], [2.5, 2.36], [2.5, 2.45], [2.5, 2.01]], "other_bands'_tops_eV": ["3.24 (unfinished)", "3.51 (unfinished)", "5.30 (unfinished)", "3.82 (unfinished)"], "moved_with_spin": false, "rise_in_the_cell's_pressure_from_start_to_top_GPa": 1.08}, "notes_on_the_results": {"doubts": ["The motion across the top is chiefly that of other atoms, so the barrier of the hopping atom's own step may differ."]}}, {"cell": 2, "solution_energy_eV": {"r²SCAN": 1.62, "PBEsol": 0.86, "RPBE": 1.63}, "barrier_eV": {"r²SCAN": 2.54, "PBEsol": 2.58, "RPBE": 2.54}, "top_over_the_element_eV": {"r²SCAN": 4.15, "PBEsol": 3.44, "RPBE": 4.18}, "end_over_start_eV": {"r²SCAN": 2.18, "PBEsol": 2.11, "RPBE": 2.25}, "log10_of_the_hop's_rate_per_s": {"100 °C": {"r²SCAN": -21.4, "PBEsol": -21.9, "RPBE": -21.4, "spread": 0.5}, "400 °C": {"r²SCAN": -5.8, "PBEsol": -6.1, "RPBE": -5.9, "spread": 0.3}}, "host_settled_in_another_run_by_eV": {"r²SCAN": 0.79}, "in_r²SCAN": {"start's_distance_from_the_void_Å": 0.7, "at_the_start": {"neighbours": {"Ta": {"count": 7, "shortest_Å": 2.69, "mean_Å": 2.92}}, "charge_e": -0.1, "volume_Å³": 20.5, "moment_μB": 0.0, "atoms_near": "N -0.72 -0.94 -2.31; N 0.88 2.26 0.93; Ta 2.02 -0.89 -1.54; N -2.42 1.03 -0.73; Ta -1.17 2.52 0.16; Ta 0.01 1.16 2.56; Ta -0.57 -2.70 -0.79; Ta 1.71 2.11 -0.96; N -2.37 -1.75 -0.02; N -0.30 -2.62 1.32; Ta 1.81 -1.98 1.54; N 1.53 0.90 -2.59; N 1.44 -0.32 2.91; N -1.76 0.22 2.77; Ta -1.97 -1.66 2.07; N -0.08 3.15 -1.46; N 3.21 -1.49 -0.03; Ta -2.21 0.57 -2.74"}, "host_atoms_displaced_over_1_Å_at_the_start": {"Ta": 1}, "rise_in_the_cell's_pressure_on_insertion_GPa": 2.12, "estimated_change_at_a_relaxed_volume_eV": {"solution_energy": -0.04, "barrier": 0.03}, "at_the_top": {"neighbours": {"N": {"count": 4, "shortest_Å": 2.08, "mean_Å": 2.31}, "Ta": {"count": 7, "shortest_Å": 2.66, "mean_Å": 2.96}}, "charge_e": 0.77, "volume_Å³": 16.5, "moment_μB": 0.0, "atoms_near": "N -1.48 1.42 0.35; N 2.21 -0.18 0.68; N 1.04 2.16 -0.11; N -0.38 -0.76 2.30; Ta -0.06 -1.36 -2.29; Ta -0.05 -2.55 0.86; Ta -0.06 1.97 -1.92; N 1.50 -2.12 -1.02; Ta 2.53 -0.09 -1.42; Ta -1.78 0.69 2.27; Ta 1.68 -0.61 2.74; N -0.46 0.50 -3.27; Ta -0.33 3.33 0.86; N -2.19 -2.75 0.68"}, "moving_most_across_the_top": "N, 5.1 Å from the guest", "at_the_end": {"neighbours": {"N": {"count": 4, "shortest_Å": 2.14, "mean_Å": 2.2}, "Ta": {"count": 9, "shortest_Å": 2.71, "mean_Å": 3.08}}, "charge_e": 0.89, "volume_Å³": 15.6, "moment_μB": 0.0}, "jump_Å": 2.5, "neighbours_left_behind": 3, "other_atoms_that_moved_over_1_Å": ["N 1.1", "Ta 1.1"], "band": [[0.0, 0.0], [0.1, 0.25], [0.1, 0.38], [0.1, 0.86], [0.2, 0.96], [0.7, 1.76], [1.7, 2.41], [2.1, 2.73], [2.3, 2.22], [2.4, 2.02], [2.5, 2.14]], "band's_warnings": ["neb_end_point"], "other_bands'_tops_eV": ["2.91", "2.95", "4.17 (unfinished)", "4.54 (unfinished)", "5.32 (unfinished)"], "moved_with_spin": false, "rise_in_the_cell's_pressure_from_start_to_top_GPa": -0.53}}, {"cell": 2, "solution_energy_eV": {"r²SCAN": 0.75, "PBEsol": 0.74, "RPBE": 1.01}, "barrier_eV": {"r²SCAN": 1.91, "PBEsol": 1.53, "RPBE": 1.92}, "top_over_the_element_eV": {"r²SCAN": 2.66, "PBEsol": 2.26, "RPBE": 2.93}, "end_over_start_eV": {"r²SCAN": 1.07, "PBEsol": 0.71, "RPBE": 1.2}, "log10_of_the_hop's_rate_per_s": {"100 °C": {"r²SCAN": -12.9, "PBEsol": -7.7, "RPBE": -13.0, "spread": 5.3}, "400 °C": {"r²SCAN": -1.2, "PBEsol": 1.7, "RPBE": -1.2, "spread": 2.9}}, "host_settled_in_another_run_by_eV": {"r²SCAN": 0.6}, "in_r²SCAN": {"start's_distance_from_the_void_Å": 2.4, "at_the_start": {"neighbours": {"Ta": {"count": 7, "shortest_Å": 2.62, "mean_Å": 2.97}}, "charge_e": -0.58, "volume_Å³": 25.2, "moment_μB": 0.0, "atoms_near": "Ta -2.28 -0.48 -1.20; Ta 1.40 -1.91 1.31; Ta 0.56 2.52 0.94; Ta 0.35 0.95 -2.57; N 0.90 2.45 -1.19; N -0.62 -1.92 2.25; N 3.01 -0.72 0.30; Ta 2.68 -0.59 -1.68; N 0.97 -0.91 -2.94; N 0.18 1.66 2.79; N 1.71 -0.60 2.79; N -3.11 -1.05 0.57; Ta -1.71 -2.83 0.67; Ta -0.42 -0.24 3.35; N 0.34 -3.41 0.39; N -2.05 -2.52 -1.37; Ta -3.26 1.06 1.06"}, "host_atoms_displaced_over_1_Å_at_the_start": {"N": 5, "Ta": 3}, "rise_in_the_cell's_pressure_on_insertion_GPa": 4.06, "estimated_change_at_a_relaxed_volume_eV": {"solution_energy": -0.3, "barrier": 0.26}, "at_the_top": {"neighbours": {"Ta": {"count": 8, "shortest_Å": 2.7, "mean_Å": 2.94}}, "charge_e": -0.65, "volume_Å³": 22.6, "moment_μB": 0.0, "atoms_near": "Ta -2.14 1.65 0.03; Ta 1.40 -0.28 2.33; N 1.55 1.36 -1.84; Ta -1.94 -1.16 1.63; Ta 1.58 -2.29 0.17; Ta 0.99 -1.00 -2.45; N -2.69 -0.06 -0.97; N 2.60 -0.92 -1.14; Ta -1.38 -2.53 -1.07; Ta 0.14 2.69 -1.54; N -0.60 -0.21 3.08; N 2.85 0.84 1.19; N -1.06 -1.28 -2.86; N 0.65 -2.38 2.25; Ta 3.28 0.92 -0.78; N -3.03 0.67 1.67; N -1.74 2.27 -2.17"}, "moving_most_across_the_top": "N, 2.9 Å from the guest", "at_the_end": {"neighbours": {"Ta": {"count": 7, "shortest_Å": 2.68, "mean_Å": 2.85}}, "charge_e": -0.8, "volume_Å³": 23.8, "moment_μB": 0.0}, "jump_Å": 2.04, "neighbours_left_behind": 3, "other_atoms_that_moved_over_1_Å": ["N 2.1", "N 1.5", "N 1.3", "N 1.2"], "band": [[0.0, 0.0], [0.2, 0.16], [0.3, 0.71], [0.4, 0.44], [0.4, 0.39], [0.5, 0.75], [0.8, 1.07], [1.6, 1.26], [2.0, 1.82], [2.1, 0.89], [2.0, 0.95]], "band's_warnings": ["neb_end_point"], "other_bands'_tops_eV": ["1.97 (unfinished)", "3.85 (unfinished)", "8.76 (unfinished)"], "moved_with_spin": false, "rise_in_the_cell's_pressure_from_start_to_top_GPa": -2.57}}, {"cell": 3, "solution_energy_eV": {"r²SCAN": 1.0, "PBEsol": 0.52, "RPBE": 1.21}, "barrier_eV": {"r²SCAN": 2.62, "PBEsol": 2.49, "RPBE": 2.36}, "top_over_the_element_eV": {"r²SCAN": 3.62, "PBEsol": 3.0, "RPBE": 3.56}, "end_over_start_eV": {"r²SCAN": 2.42, "PBEsol": 2.37, "RPBE": 2.16}, "log10_of_the_hop's_rate_per_s": {"100 °C": {"r²SCAN": -22.5, "PBEsol": -20.7, "RPBE": -18.9, "spread": 3.6}, "400 °C": {"r²SCAN": -6.5, "PBEsol": -5.5, "RPBE": -4.5, "spread": 2.0}}, "in_r²SCAN": {"start's_distance_from_the_void_Å": 1.4, "at_the_start": {"neighbours": {"Ta": {"count": 7, "shortest_Å": 2.73, "mean_Å": 2.9}}, "charge_e": -0.65, "volume_Å³": 24.1, "moment_μB": 0.0, "atoms_near": "Ta 0.67 2.24 1.41; Ta -1.21 -2.17 1.14; N 1.11 1.11 -2.29; Ta 1.42 -2.40 0.06; Ta 1.13 -0.42 2.74; Ta -1.87 0.87 2.18; N -2.79 -0.64 0.93; Ta -2.80 1.03 -0.51; Ta 2.77 0.63 -1.09; N -2.17 0.21 -2.12; N 2.16 2.35 -0.07; N 0.73 -2.40 2.09; N -0.44 -3.26 -0.46; N 3.00 -1.30 -0.75; N -0.14 1.17 3.16; Ta -0.66 0.75 -3.41; Ta 0.84 3.11 -1.52"}, "host_atoms_displaced_over_1_Å_at_the_start": {"N": 1}, "rise_in_the_cell's_pressure_on_insertion_GPa": 2.09, "estimated_change_at_a_relaxed_volume_eV": {"solution_energy": -0.08, "barrier": -0.14}, "at_the_top": {"neighbours": {"N": {"count": 2, "shortest_Å": 2.24, "mean_Å": 2.24}, "Ta": {"count": 7, "shortest_Å": 2.78, "mean_Å": 3.01}}, "charge_e": 0.4, "volume_Å³": 20.6, "moment_μB": 0.0, "atoms_near": "N -1.47 1.57 -0.63; N 0.01 -0.01 -2.24; N -0.04 -2.23 1.27; Ta -0.71 -0.71 2.59; Ta 1.93 -1.43 1.43; N 1.57 2.27 -0.82; Ta 0.68 -2.69 -0.90; Ta -2.15 -0.09 -2.02; Ta -0.12 2.10 -2.13; Ta -1.99 -2.47 0.38; N -2.24 0.77 2.29; N 3.18 0.06 0.89; Ta -2.34 2.40 0.87; N -3.28 -1.15 -0.54"}, "moving_most_across_the_top": "Ta, 2.9 Å from the guest", "at_the_end": {"neighbours": {"N": {"count": 3, "shortest_Å": 2.19, "mean_Å": 2.35}, "Ta": {"count": 6, "shortest_Å": 2.78, "mean_Å": 2.92}}, "charge_e": 0.28, "volume_Å³": 21.3, "moment_μB": 0.0}, "jump_Å": 2.19, "neighbours_left_behind": 5, "other_atoms_that_moved_over_1_Å": [], "band": [[0.0, 0.0], [0.1, 0.13], [0.3, 0.67], [0.9, 1.63], [1.4, 2.11], [1.7, 2.36], [1.9, 2.57], [2.2, 2.41]], "moved_with_spin": false, "rise_in_the_cell's_pressure_from_start_to_top_GPa": 1.4}}, {"cell": 3, "solution_energy_eV": {"r²SCAN": 2.51, "PBEsol": 2.06, "RPBE": 2.58}, "barrier_eV": {"r²SCAN": 2.21, "PBEsol": 2.09, "RPBE": 1.87}, "top_over_the_element_eV": {"r²SCAN": 4.73, "PBEsol": 4.15, "RPBE": 4.45}, "end_over_start_eV": {"r²SCAN": 1.98, "PBEsol": 1.93, "RPBE": 1.6}, "log10_of_the_hop's_rate_per_s": {"100 °C": {"r²SCAN": -17.0, "PBEsol": -15.4, "RPBE": -12.4, "spread": 4.6}, "400 °C": {"r²SCAN": -3.4, "PBEsol": -2.5, "RPBE": -0.9, "spread": 2.5}}, "in_r²SCAN": {"start's_distance_from_the_void_Å": 1.7, "at_the_start": {"neighbours": {"N": {"count": 2, "shortest_Å": 2.05, "mean_Å": 2.09}, "Ta": {"count": 7, "shortest_Å": 2.78, "mean_Å": 3.21}}, "charge_e": 0.95, "volume_Å³": 18.3, "moment_μB": 0.0, "atoms_near": "N -0.76 -0.60 -1.80; N 0.66 1.86 -0.80; N 0.07 -1.88 1.99; Ta -2.38 0.93 1.11; Ta 1.86 -0.96 1.92; N 1.80 1.11 1.93; N -2.80 -1.03 0.15; N 0.26 -2.90 -1.14; N -2.30 2.06 -0.65; N -1.33 0.79 2.82; Ta 2.35 2.30 0.31; Ta -1.76 -2.44 -1.44; N 1.72 0.08 -2.91; Ta -0.79 3.30 -0.09; Ta 0.73 -1.79 -2.80; Ta 0.16 2.13 2.67; N 2.88 -1.94 0.65; Ta 1.34 1.96 -2.66"}, "host_atoms_displaced_over_1_Å_at_the_start": {"Ta": 1}, "rise_in_the_cell's_pressure_on_insertion_GPa": 2.19, "estimated_change_at_a_relaxed_volume_eV": {"solution_energy": -0.09, "barrier": -0.17}, "at_the_top": {"neighbours": {"N": {"count": 2, "shortest_Å": 2.03, "mean_Å": 2.1}, "Ta": {"count": 6, "shortest_Å": 2.66, "mean_Å": 3.25}}, "charge_e": 1.32, "volume_Å³": 17.2, "moment_μB": 0.0, "atoms_near": "N 1.47 0.23 1.38; N -1.79 1.19 -0.20; N 0.52 0.99 -2.33; Ta -0.37 -1.02 -2.43; N -1.16 0.24 2.44; N 1.64 -1.25 -1.83; N -0.64 -2.60 -0.71; Ta 1.76 -1.80 2.03; Ta -1.39 2.94 0.68; Ta -3.01 0.46 1.38; N -0.07 2.60 2.17; Ta 0.63 0.79 3.24; N -2.51 -0.99 -2.13; Ta -1.11 -1.77 2.84"}, "moving_most_across_the_top": "the guest", "at_the_end": {"neighbours": {"N": {"count": 3, "shortest_Å": 2.1, "mean_Å": 2.28}, "Ta": {"count": 5, "shortest_Å": 2.74, "mean_Å": 3.04}}, "charge_e": 1.03, "volume_Å³": 17.4, "moment_μB": 0.0}, "jump_Å": 2.8, "neighbours_left_behind": 8, "other_atoms_that_moved_over_1_Å": ["Ta 1.0"], "band": [[0.0, 0.0], [0.0, 0.11], [0.1, 0.15], [0.1, 0.26], [0.1, 0.27], [0.2, 0.39], [0.4, 0.77], [1.0, 1.28], [1.7, 2.02], [2.2, 2.31], [2.8, 2.11]], "other_bands'_tops_eV": ["2.31", "3.60 (unfinished)", "5.30 (unfinished)"], "moved_with_spin": false, "rise_in_the_cell's_pressure_from_start_to_top_GPa": 1.61}}], "run_times": ["a search for paths on the learned potential PET-MAD-S 1.6 (118 atoms): 4,283 s on 16 vCPUs (AMD EPYC).", "r²SCAN relaxations and elastic bands in our DFT code, for a guest in a void, 16 runs (118 atoms): 34 to 139 s each on one H200.", "searches for saddles and their ends with a learned potential, and not DFT, 10 runs (118 atoms): 30 to 125 s each on one shared H100.", "a search for paths on the learned potential PET-MAD-S 1.6, 5 runs (118 atoms): 1,415 to 2,029 s each on 4 vCPUs (AMD EPYC).", "searches for lower electronic states, and single points in r²SCAN, PBEsol and RPBE, in our DFT code, 5 runs (117 to 118 atoms): 38 to 127 s each on one H200.", "r²SCAN relaxations and elastic bands in our DFT code, for a guest in a void, 7 runs (118 atoms): 33 to 72 s each on one H100.", "searches for lower electronic states, and single points in r²SCAN, PBEsol and RPBE, in our DFT code, 5 runs (117 to 118 atoms): 46 to 120 s each on one H100.", "r²SCAN relaxation of an element's crystal in our DFT code (2 atoms): 33 s on 8 vCPUs (AMD EPYC).", "PBEsol relaxation of an element's crystal in our DFT code (2 atoms): 26 s on 8 vCPUs (AMD EPYC).", "RPBE relaxation of an element's crystal in our DFT code (2 atoms): 28 s on 8 vCPUs (AMD EPYC)."]}